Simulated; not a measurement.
{"formula": "LaCoP", "space_group": "I4_1md", "property": "relaxed structure and formation energy", "method": {"name": "r²SCAN", "program": "dft", "known_error": "On magnetic metals in our tests, it missed measured formation enthalpies by 0.08 eV per atom and volumes by 2% on average. Its competing phases and elements may have used any of our builds. Put on one zero, their energies agreed within 0.13 meV per atom in nine of ten, but about one magnetic run in fifty ended in another state."}, "notes": ["A learned potential took the relaxation's first steps, and DFT finished it. No distortion of lower symmetry was looked for, except any that an order of spins or orbitals brings, so the crystal may be unstable against one.", "The hull is built from a list of measured and predicted phases of these elements, in the same method. Most of those were relaxed by a learned potential and then loosely by DFT, which in a few left the potential's cell as it was.", "In our tests the cohesive energies of 22 transition metals missed by 0.4 eV per atom on average, and a compound carries its elements' errors in proportion.", "The formation energy is relative to double hcp La, ferromagnetic fcc Co (lower in r²SCAN than its usual form) and black P (measured enthalpies usually start from red P or else from white P, which lies higher).", "r²SCAN puts the magnetic metals Cr, Fe and Co too low in energy beside many of their compounds, so one that has been made can seem unstable, most of all where that element is among its competing phases. In our tests, the formation energies of CoSb, Co₂P, Zr₂Co, HfCo₂, FeGe, FeSi and Cr₃Si lay about 0.1 to 0.2 eV per atom above measured ones, but those of Pt's alloys with Cr or Fe (CrPt₃, FePt, FePt₃ and Fe₃Pt) lay about as far below.", "r²SCAN can give a metal moments that are too large, or that the real one lacks, and can choose the wrong order."], "caution": "Some of these results are doubtful; see the notes after them.", "values": {"formation_energy_eV_per_atom": -1.02, "energy_above_hull_meV_per_atom": 195, "cohesive_energy_eV_per_atom": 5.03, "band_gap_eV": 0.0, "states_at_fermi_level_per_eV_per_atom": 0.23, "unenhanced_sommerfeld_coefficient_mJ_per_K2_per_mol_of_atoms": 0.54, "density_g_per_cm3": 6.45, "volume_Å3_per_atom": 19.62, "magnetic_order": "ferromagnetic", "kind_of_order_is_decided_in_this_method": true, "net_moment_μB_per_formula_unit": 1.01, "dimensions_of_bonding": 3, "is_polar": true, "nearest_neighbours_Å": {"Co–P": 2.3, "La–P": 3.1}, "neighbours": {"La": "6 P (4 at 3.10 and 2 at 3.15 Å) and 6 Co (4 at 3.11 and 2 at 3.12 Å) [LaP₆ trigonal prism]", "Co": "3 P (1 at 2.30 and 2 at 2.38 Å) and 6 La (4 at 3.11 and 2 at 3.12 Å) [CoP₃ trigonal plane]", "P": "3 Co (1 at 2.30 and 2 at 2.38 Å) and 6 La (4 at 3.10 and 2 at 3.15 Å)"}, "lowest_mixture_of_other_formulas": [{"formula": "LaP", "space_group": "Fm-3m", "share_of_atoms": 0.667, "formation_energy_eV_per_atom": -1.823, "structure_is_from": "the Materials Project"}, {"formula": "Co", "share_of_atoms": 0.333}], "energy_above_that_mixture_meV_per_atom": 195}, "structure": {"cell": {"a": 4.084, "c": 14.12}, "sites": [["La", "4a", 0, 0, 0], ["Co", "4a", 0, 0, 0.4174], ["P", "4a", 0, 0, 0.5804]], "relaxed_in": "r²SCAN", "before_relaxation": {"source": "a calculated one from the Alexandria database", "space_group": "I4_1md", "cell": {"a": 4.072, "c": 13.664}, "sites": [["La", "4a", 0, 0, 0], ["Co", "4a", 0, 0, 0.4106], ["P", "4a", 0, 0, 0.5794]]}}, "notes_on_the_results": {"notes": ["The states at the Fermi level are averaged over about 0.1 eV. Its bands overlap so little that this average may be what gives it most of them, so they and the Sommerfeld coefficient are only rough.", "Through its 6 P, La shares faces with 2 La, edges with 6 La and 6 Co, and corners with 12 La (La–P–La 135 to 137°) and 6 Co. Through its 3 P, Co shares edges with 6 La, and corners with 6 La and 6 Co (Co–P–Co 118 to 121°).", "Another structure of this formula, one from Alexandria in space group P6_3/mmc, is level with the crystal, and its volume is about 3% smaller.", "The relaxed crystal is itself among the listed phases, one built by analogy with a form of LaRhP.", "It has no gap, as the valence and conduction bands overlap, by at least 0.14 eV."]}, "run_times": {"relaxation_and_ground_state": ["The learned potential PET-OMat, first guess at the structure, which DFT may not use (6 atoms): 9 s on 4 vCPUs (Intel Xeon).", "r²SCAN single point, 8 runs (6 atoms): from 10 s (400 k-points, light settings) to 34 s (800 k-points, spin-polarised) on 4 vCPUs, summing to 3.0 min.", "r²SCAN single point, 9 runs (spin-polarised): from 9 s (12 atoms, 196 k-points, light settings) to 96 s (24 atoms, 200 k-points) on 16 vCPUs (AMD EPYC), summing to 5.1 min.", "r²SCAN relaxation, 4 runs (spin-polarised): from 18 s (6 atoms, 400 k-points, 9 steps) to 95 s (24 atoms, 100 k-points, 7 steps) on 16 vCPUs (AMD EPYC), summing to 2.9 min.", "r²SCAN single point with band energies, 2 runs (6 atoms, 800 k-points, spin-polarised): 20 s (bands at 172 k-points) and 26 s (bands at 546 k-points) on 16 vCPUs (AMD EPYC).", "r²SCAN single point with band energies, 3 runs (6 atoms, 800 k-points, spin-polarised): from 37 s (bands at 8 k-points) to 55 s (bands at 17 k-points) on 4 vCPUs, summing to 2.4 min.", "Together these used 2.7 vCPU-hours."]}}